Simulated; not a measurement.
{"series": "Binding of CH₂N₅⁻, to give Cu(II) with n × 5-aminotetrazolate, at a net charge of +2 − n", "what_changes": "the number of ligands, n", "about": "These values are gathered from the members' own records, and the series may have further members that aren't given here. A pair of members is compared in the methods that have both. The methods disagree on it if two put it in opposite orders, each by more than any stated margin, and it's otherwise too close to tell if one is within that margin. Signs are counted likewise. A percentage is null where the mean size is within the margin. Agreement between methods doesn't show that they're right.", "quantities": [{"quantity": "log₁₀ K of binding, with 12 outer waters", "methods_and_checks": ["Single points in def2-TZVPD and SMD water, with any CCSD(T) in a local approximation (DLPNO) and near its basis limit, on B3LYP-D4's structures and vibrations of the lowest forms that a learned potential proposed, at 25 °C. Any CCSD(T) has ωB97M-V's outer waters. All methods share their arrangements, which scatter by about 6 kJ/mol a solute, so small differences between members may be chance. Against 553 binding constants that were measured, or follow from measured constants, ωB97M-V's values with 12 outer waters were 2.5 powers of ten off on average (50% of their mean size), with a mean error of +1.8. The other methods' average misses were: PBE0-D3(BJ) 3.3, r²SCAN-D4 2.9, CCSD(T) 2.5 (on 131). Between like-charged cases that differ only in the ion or the ligand, the 2741 changes were off by 67% of their measured mean size, and 92% of the 1754 of a power of ten or more had the right sign. Within one oxidation state, the 2708 changes were off by 67% of their measured mean size, and 92% of the 1736 of a power of ten or more had the right sign. The check of ωB97M-V, whose marks were 2 powers of ten, 50% and 85%, was missed."], "members": [{"member": "n = 1", "note": "[Cu(H₂O)₆]²⁺ + CH₂N₅⁻ ⇌ [Cu(CH₂N₅)(H₂O)₅]⁺ + H₂O. Its record lists a doubt.", "ωB97M-V": 5.7, "PBE0-D3(BJ)": 5.1, "r²SCAN-D4": 6.0}, {"member": "n = 2", "note": "[Cu(CH₂N₅)(H₂O)₅]⁺ + CH₂N₅⁻ ⇌ [Cu(CH₂N₅)₂(H₂O)₃] + 2 H₂O. Its record lists a doubt.", "ωB97M-V": 3.3, "PBE0-D3(BJ)": 4.3, "r²SCAN-D4": 3.4}], "agreement": {"margin": 0.5, "all methods": {"on_each_member's_sign": {"agree": 2, "disagree": 0}, "on_each_pair's_order": {"agree": 1, "disagree": 0}}, "PBE0-D3(BJ) against ωB97M-V": {"on_each_member's_sign": {"agree": 2, "disagree": 0}, "on_each_pair's_order": {"agree": 1, "disagree": 0}, "mean_difference": 0.2, "mean_absolute_difference_as_percent_of_the_mean_size": 17.8, "mean_absolute_difference_in_changes_between_members_as_percent_of_their_mean_size": 66.7}, "r²SCAN-D4 against ωB97M-V": {"on_each_member's_sign": {"agree": 2, "disagree": 0}, "on_each_pair's_order": {"agree": 1, "disagree": 0}, "mean_difference": 0.2, "mean_absolute_difference_as_percent_of_the_mean_size": 4.4, "mean_absolute_difference_in_changes_between_members_as_percent_of_their_mean_size": 8.3}}}, {"quantity": "log₁₀ K of binding, with no outer waters", "methods_and_checks": ["Single points in def2-TZVPD and SMD water, with any CCSD(T) in a local approximation (DLPNO) and near its basis limit, on B3LYP-D4's structures and vibrations of the lowest forms that a learned potential proposed, at 25 °C. Each species' form was chosen by ωB97M-V, allowing for outer waters, and so needn't be its lowest without them, or in another method. Against 553 binding constants that were measured, or follow from measured constants, ωB97M-V's values with no outer waters were 9.3 powers of ten off on average (185% of their mean size), with a mean error of +9.3. The other methods' average misses were: PBE0-D3(BJ) 10.0, r²SCAN-D4 10.1, LC-ωPBE-D3(BJ) 10.4, CCSD(T) 9.1 (on 188). Between like-charged cases that differ only in the ion or the ligand, the 2741 changes were off by 121% of their measured mean size, and 93% of the 1754 of a power of ten or more had the right sign. Within one oxidation state, the 2708 changes were off by 120% of their measured mean size, and 93% of the 1736 of a power of ten or more had the right sign. The check of ωB97M-V, whose marks were 2 powers of ten, 50% and 85%, was missed."], "members": [{"member": "n = 1", "note": "[Cu(H₂O)₆]²⁺ + CH₂N₅⁻ ⇌ [Cu(CH₂N₅)(H₂O)₅]⁺ + H₂O. Its record lists a doubt.", "ωB97M-V": 8.6, "PBE0-D3(BJ)": 9.9, "r²SCAN-D4": 9.9, "LC-ωPBE-D3(BJ)": 10.3}, {"member": "n = 2", "note": "[Cu(CH₂N₅)(H₂O)₅]⁺ + CH₂N₅⁻ ⇌ [Cu(CH₂N₅)₂(H₂O)₃] + 2 H₂O. Its record lists a doubt.", "ωB97M-V": 7.5, "PBE0-D3(BJ)": 8.7, "r²SCAN-D4": 8.3, "LC-ωPBE-D3(BJ)": 9.7}], "agreement": {"margin": 0.5, "all methods": {"on_each_member's_sign": {"agree": 2, "disagree": 0}, "on_each_pair's_order": {"agree": 1, "disagree": 0}}, "PBE0-D3(BJ) against ωB97M-V": {"on_each_member's_sign": {"agree": 2, "disagree": 0}, "on_each_pair's_order": {"agree": 1, "disagree": 0}, "mean_difference": 1.25, "mean_absolute_difference_as_percent_of_the_mean_size": 15.5, "mean_absolute_difference_in_changes_between_members_as_percent_of_their_mean_size": 9.1}, "r²SCAN-D4 against ωB97M-V": {"on_each_member's_sign": {"agree": 2, "disagree": 0}, "on_each_pair's_order": {"agree": 1, "disagree": 0}, "mean_difference": 1.05, "mean_absolute_difference_as_percent_of_the_mean_size": 13.0, "mean_absolute_difference_in_changes_between_members_as_percent_of_their_mean_size": 45.5}, "LC-ωPBE-D3(BJ) against ωB97M-V": {"on_each_member's_sign": {"agree": 2, "disagree": 0}, "on_each_pair's_order": {"agree": 1, "disagree": 0}, "mean_difference": 1.95, "mean_absolute_difference_as_percent_of_the_mean_size": 24.2, "mean_absolute_difference_in_changes_between_members_as_percent_of_their_mean_size": 45.5}}}, {"quantity": "the product's shortest bond from the centre to that ligand, in Å", "methods_and_checks": ["B3LYP-D4 in C-PCM water, with no outer waters. Each species' form was chosen by ωB97M-V, allowing for outer waters, and so needn't be its lowest without them, or in another method."], "members": [{"member": "n = 1", "note": "In [Cu(CH₂N₅)(H₂O)₅]⁺.", "B3LYP-D4": 1.963}, {"member": "n = 2", "note": "In [Cu(CH₂N₅)₂(H₂O)₃].", "B3LYP-D4": 1.955}]}]}